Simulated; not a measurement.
{"reaction": "Al(vinyl)3 → AlH(vinyl)2 + C2H2", "what": "β-Hydride elimination from vinyl in trivinylaluminium, in the gas", "ligands": {"vinyl": "vinyl"}, "about": "Each species is calculated as one uncharged molecule in vacuum, in its lowest form found, whatever its form in a real solid, liquid or vapour. Molecules are chosen to fill series, and some have never been made.", "series": ["β-Hydride elimination from vinyl in M(vinyl)3, in the gas", "β-Hydride elimination from X in AlX3, in the gas", "β-Hydride elimination from vinyl in Al(vinyl)Z2, in the gas"], "method": {"program": "The DFT code, in Gaussian basis sets, with all electrons and scalar relativity (X2C).", "structures": "Shapes, conformers and spins were searched with the learned potential OrbMol-v2. The lowest few of each spin were then relaxed in PBE0-D3(BJ), which also gave the harmonic vibrations. That used x2c-TZVPPall on C and H, and the energies' basis on other atoms.", "energies": "Single points on those structures, each with a search for lower electronic states, in x2c-TZVPPall (quadruple zeta from K on) with added diffuse functions, and with no counterpoise correction. Open shells are unrestricted, and so is a singlet where that lowers it. Each species has the spin that is lowest in ωB97M-V, which is the main method. ωB97M(2) is a double hybrid.", "CCSD(T)": "On restricted Hartree–Fock orbitals, in x2c-TZVPPall, plus MP2's change on going to x2c-QZVPPall with added diffuse functions. Hf to Hg instead have cc-pwCVTZ-PP and cc-pwCVQZ-PP, with core potentials. The valence is correlated, with any shells just under it, and the rest is frozen. It isn't extrapolated to a complete basis.", "thermal_terms": "An ideal gas at 1 bar, of rigid rotors with PBE0-D3(BJ)'s unscaled harmonic vibrations. The entropy of modes under about 100 cm⁻¹ is damped by Grimme's formula. Only one conformer counts, so entropies and free energies of floppy molecules are rough. All the methods share these terms, and the spin–orbit shift.", "charges_and_bond_orders": "Intrinsic charges and spin populations come from the DFT code's own form of intrinsic atomic orbitals, and bond orders are Wiberg–Mayer indices in similar orbitals.", "spin_orbit_coupling": "Only degenerate radicals' first-order lowering is counted, from their PBE0 orbitals, or for a free atom from the DFT code's built-in PBE atom."}, "check_against_measurements": "This kind of step is unchecked, as the check had no such case. On 16 measured enthalpies of reductive elimination (of H2, CH4, SiH4 or a halogen, mostly from groups 13 and 14), ωB97M-V is off by a mean of 11 kJ/mol (3.7%), and passes the marks that were set beforehand.", "check_of_the_search": "Of 139 random reactions that were searched again, with 2.5 times the effort and other random starts, 0 of 263 species and 2 of 32 saddles came out over 4 kJ/mol lower. The largest fall in a barrier was 41 kJ/mol (13%). The reaction enthalpies moved by a mean of 0.1 kJ/mol (0.04%). That leaves out 1 whose repeat hadn't ended.", "products_less_reactants": {"enthalpy_at_298_K_kJ_per_mol": {"ωB97M-V": 181.6, "PBE0-D3(BJ)": 201.1, "r²SCAN-D4": 193.5, "ωB97M(2)": 176.6, "CCSD(T)": 175.9}, "agreement": "The 5 values agree on its sign. They span 25 kJ/mol, or 14% of ωB97M-V's.", "its_parts_kJ_per_mol": {"ωB97M-V electronic energy": 200.6, "spin–orbit shift": 0.0, "PBE0-D3(BJ) zero-point energy": -21.7, "heating to 298 K": 2.7}, "PBE0-D3(BJ)_entropy_at_298_K_J_per_mol_K": 143, "ωB97M-V_Gibbs_energy_at_1_bar_kJ_per_mol": {"298 K": 139, "500 K": 108, "700 K": 77}, "D3(BJ)_dispersion's_part_of_PBE0's_value_kJ_per_mol": 9.2}, "barrier": {"path": "One step, in the reactant's spin, in which a hydrogen moves from the ligand's β carbon to the centre, through a four-membered ring. No other mechanism was searched, and one may be faster.", "search": "It's the lowest found in 48 tries with the learned potential OrbMol-v2, refined in PBE0-D3(BJ). Only the potential's own saddle, which lies close by, was followed downhill to both sides.", "check_against_measurements": "This reaction counts as unchecked, as the check had too few cases like it. A check on 9 measured activation energies (of β-hydride elimination from alkyls of B, Al and Ga, and of the decay of SiH4, Si2H6 and GeH4) missed its marks, as only 5 gave a saddle in PBE0. With ωB97M-V added for such saddles, 9 of the same cases give one, and ωB97M-V is off by a mean of 10 kJ/mol (6.3%), and most on Si2H6, whose saddle lies under its products. Its changes between like molecules are 83% off, and too few are clear for a verdict.", "from_the_separate_reactants_to_the_saddle_without_tunnelling": {"enthalpy_at_298_K_kJ_per_mol": {"ωB97M-V": 197.9, "PBE0-D3(BJ)": 197.1, "r²SCAN-D4": 185.6, "ωB97M(2)": 201.7, "CCSD(T)": 201.0}, "agreement": "The 5 values agree on its sign. They span 16 kJ/mol, or 8% of ωB97M-V's.", "its_parts_kJ_per_mol": {"ωB97M-V electronic energy": 216.4, "spin–orbit shift": 0.0, "PBE0-D3(BJ) zero-point energy": -17.9, "heating to 298 K": -0.6}, "PBE0-D3(BJ)_entropy_at_298_K_J_per_mol_K": 7, "ωB97M-V_Gibbs_energy_at_1_bar_kJ_per_mol": {"298 K": 196, "500 K": 193, "700 K": 190}, "D3(BJ)_dispersion's_part_of_PBE0's_value_kJ_per_mol": -1.9}, "saddle_in_PBE0-D3(BJ)": {"imaginary_wavenumber_cm⁻¹": 629, "breaking": [{"bond": "C–H", "length_Å": 1.865, "order": 0.2}, {"bond": "Al–C", "length_Å": 2.139, "order": 0.37}], "forming": [{"bond": "Al–H", "length_Å": 1.645, "order": 0.61}], "moving_hydrogen's_intrinsic_charge_e": -0.18, "centre's_intrinsic_charge_e": 0.91, "atoms_Å": "Al 0.000 0.000 0.000; C 1.217 2.602 0.418; C 0.216 1.788 0.753; H 1.974 2.317 -0.308; H 1.341 3.592 0.854; H -0.486 2.166 1.497; C -1.876 -1.123 0.621; C -2.103 -0.291 -0.261; H -2.010 -1.893 1.349; H -0.084 -1.187 1.136; H -2.736 0.234 -0.946; C 1.240 0.307 -2.603; C 0.844 -0.561 -1.670; H 1.708 -0.004 -3.534; H 1.113 1.380 -2.482; H 1.013 -1.615 -1.889"}}, "rates": {"method": "Transition-state theory for this one path, with no tunnelling or recrossing. It's capped where the step or its reverse would outrun the collisions of hard spheres 5 Å across. It's the forward rate alone, in the high-pressure limit, so a small molecule at a reactor's pressure can be far slower, and a surface far faster. The rates aren't checked against measurements, and an error of 10 kJ/mol changes one 8-fold at 300 °C. The methods share their entropies, whose error can be tenfold too, and isn't in the spread.", "200 °C": {"log10_of_the_rate_per_s": {"ωB97M-V": -8.4, "PBE0-D3(BJ)": -8.3, "r²SCAN-D4": -7.0, "ωB97M(2)": -8.8, "CCSD(T)": -8.7}, "spread_across_methods_in_powers_of_ten": 1.8, "in_ωB97M-V": {"set_by": "the saddle", "ΔH_kJ_per_mol": 199, "log10_of_the_prefactor_of_exp(−ΔH/RT)_per_s": 13.6}}, "300 °C": {"log10_of_the_rate_per_s": {"ωB97M-V": -4.4, "PBE0-D3(BJ)": -4.3, "r²SCAN-D4": -3.3, "ωB97M(2)": -4.8, "CCSD(T)": -4.7}, "spread_across_methods_in_powers_of_ten": 1.5, "in_ωB97M-V": {"set_by": "the saddle", "ΔH_kJ_per_mol": 199, "log10_of_the_prefactor_of_exp(−ΔH/RT)_per_s": 13.7}}, "400 °C": {"log10_of_the_rate_per_s": {"ωB97M-V": -1.6, "PBE0-D3(BJ)": -1.5, "r²SCAN-D4": -0.7, "ωB97M(2)": -1.9, "CCSD(T)": -1.8}, "spread_across_methods_in_powers_of_ten": 1.2, "in_ωB97M-V": {"set_by": "the saddle", "ΔH_kJ_per_mol": 199, "log10_of_the_prefactor_of_exp(−ΔH/RT)_per_s": 13.9}}}, "species": [{"species": "Al(vinyl)3", "name": "trivinylaluminium", "formula": "C6H9Al", "spin": "singlet", "starts_relaxed": {"by the learned potential": 48, "by DFT, until clearly higher": 2}, "in_PBE0-D3(BJ)": {"bonds_to_the_centre": [{"ligand": "vinyl", "count": 3, "distances_Å": {"Al–C": 1.943}, "bond_order": 0.84, "relaxed_force_constant_N_per_m": 245, "ligand's_intrinsic_charge_e": -0.35}], "angles_degrees": {"C–Al–C": [120]}, "centre's_charge_e": {"intrinsic": 1.05, "Bader": 2.31}, "dipole_moment_D": 0.0, "highest_filled_level_eV": -7.77, "orbital_gap_eV": 6.24, "zero_point_energy_kJ_per_mol": 330.7, "entropy_at_298_K_J_per_mol_K": 397, "strongest_harmonic_infrared_bands_[cm⁻¹,km/mol]": [[503, 101], [695, 259], [1012, 137], [1442, 71], [3104, 87]], "atoms_Å": "Al 0.000 0.000 0.000; C -0.326 2.468 1.420; C 0.408 1.832 0.503; H -1.169 1.991 1.914; H -0.130 3.493 1.729; H 1.229 2.401 0.069; C -1.785 -2.187 0.498; C -1.490 -0.928 0.833; H -2.610 -2.740 0.942; H -1.208 -2.734 -0.243; H -2.131 -0.471 1.588; C 2.109 -0.281 -1.920; C 1.082 -0.904 -1.337; H 2.376 0.744 -1.672; H 2.738 -0.752 -2.673; H 0.900 -1.929 -1.659"}}, {"species": "AlH(vinyl)2", "name": "hydridodivinylaluminium", "formula": "C4H7Al", "spin": "singlet", "starts_relaxed": {"by the learned potential": 32, "by DFT, until clearly higher": 3}, "in_PBE0-D3(BJ)": {"bonds_to_the_centre": [{"ligand": "H", "count": 1, "distances_Å": {"Al–H": 1.589}, "bond_order": 0.91, "relaxed_force_constant_N_per_m": 206, "ligand's_intrinsic_charge_e": -0.24}, {"ligand": "vinyl", "count": 2, "distances_Å": {"Al–C": 1.938}, "bond_order": 0.85, "relaxed_force_constant_N_per_m": 249, "ligand's_intrinsic_charge_e": -0.35}], "angles_degrees": {"C–Al–C": [124], "C–Al–H": [118]}, "centre's_charge_e": {"intrinsic": 0.93, "Bader": 2.28}, "dipole_moment_D": 0.63, "highest_filled_level_eV": -7.83, "orbital_gap_eV": 6.22, "zero_point_energy_kJ_per_mol": 237.7, "entropy_at_298_K_J_per_mol_K": 341, "strongest_harmonic_infrared_bands_[cm⁻¹,km/mol]": [[541, 161], [658, 82], [693, 264], [1020, 69], [1901, 153]], "atoms_Å": "Al 0.000 0.000 0.000; H -1.263 0.039 -0.964; C -1.127 -1.982 1.701; C -0.049 -1.216 1.508; H -1.983 -1.942 1.031; H -1.217 -2.683 2.529; H 0.759 -1.322 2.231; C 1.412 1.985 -1.471; C 1.485 1.176 -0.410; H 2.210 2.669 -1.752; H 0.537 2.002 -2.117; H 2.400 1.228 0.180"}}, {"species": "C2H2", "name": "acetylene", "formula": "C2H2", "smiles": "C#C", "spin": "singlet"}], "run_times": ["search over shapes, conformers and spins, with the learned potential OrbMol-v2, 3 runs (4 to 16 atoms): 14 to 242 s each on 4 vCPUs (AMD EPYC).", "PBE0-D3(BJ) relaxations and vibrations, in the DFT code (16 atoms): 124 s on 8 vCPUs (AMD EPYC).", "single points in four functionals, with PBE0's charges and bond orders, in the DFT code, 2 runs (16 atoms): 76 to 87 s each on 8 vCPUs (AMD EPYC).", "PBE0-D3(BJ) relaxations and vibrations, in the DFT code, 2 runs (4 to 12 atoms): 8 to 87 s each on 4 vCPUs (AMD EPYC).", "single points in four functionals, with PBE0's charges and bond orders, in the DFT code, 2 runs (4 to 12 atoms): 18 to 71 s each on 4 vCPUs (AMD EPYC).", "CCSD(T) in a triple-zeta basis, and MP2 in a quadruple-zeta one, in the DFT code, 3 runs (12 to 16 atoms): 29 to 134 s each on 16 vCPUs (AMD EPYC).", "CCSD(T) in a triple-zeta basis, and MP2 in a quadruple-zeta one, in the DFT code (4 atoms): 8 s on 4 vCPUs (AMD EPYC).", "search for the saddle point, with the learned potential OrbMol-v2 (16 atoms): 570 s on 4 vCPUs (AMD EPYC).", "PBE0-D3(BJ) saddle search and vibrations, in the DFT code (16 atoms): 60 s on 8 vCPUs (AMD EPYC)."]}